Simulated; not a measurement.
{"formula": "C2H6O6P2Pu", "space_group": "P2_1/c", "property": "band gap", "method": {"name": "HSE06, without phonons or spin–orbit coupling", "program": "dft", "known_error": "We have no test on such magnets, and in our tests on four magnetic dioxides of actinides HSE06 missed the measured gap by 0.3 eV on average."}, "notes": ["Spin–orbit coupling, which is left out, splits a partly filled f shell, and may change this gap markedly.", "Coordinates of k are in the reciprocal axes of the conventional cell.", "The remaining notes are on the crystal's structure and ground state.", "A partly filled 5f shell has several states in r²SCAN, and a calculation can end in one that is up to 0.1 eV per atom above the lowest, with another gap and another ranking of the magnetic orders.", "r²SCAN puts the filled 5f levels of plutonium too high and the empty ones too low, so the real gap may be much wider than r²SCAN's.", "r²SCAN+rVV10 can choose the wrong magnetic order, or give one to a crystal that really has none."], "caution": "The crystal's structure or ground state is in some doubt; see the notes after the results.", "structure": {"cell": {"a": 7.982, "b": 10.552, "c": 9.356, "beta": 93.16}, "sites": [["Pu", "4e", 0.0887, 0.0994, 0.2712], ["H", "4e", 0.3467, 0.682, 0.9437], ["H", "4e", 0.3629, 0.0436, 0.8436], ["H", "4e", 0.367, 0.5741, 0.2083], ["H", "4e", 0.4498, 0.7583, 0.6029], ["H", "4e", 0.4452, 0.6668, 0.4449], ["H", "4e", 0.4897, 0.5547, 0.7914], ["C", "4e", 0.3734, 0.7327, 0.5071], ["C", "4e", 0.3832, 0.0265, 0.7308], ["P", "4e", 0.1795, 0.6628, 0.5522], ["P", "4e", 0.2323, 0.1155, 0.6258], ["O", "4e", 0.0562, 0.0647, 0.6523], ["O", "4e", 0.0737, 0.7344, 0.1195], ["O", "4e", 0.0923, 0.612, 0.414], ["O", "4e", 0.2208, 0.5539, 0.6571], ["O", "4e", 0.2487, 0.2545, 0.6742], ["O", "4e", 0.2669, 0.1015, 0.4667]], "relaxed_in": "r²SCAN+rVV10", "starting_structure": "a measured one from the Crystallography Open Database"}, "values": {"band_gap_eV": 3.21, "gap_type": "direct", "valence_top_at": "Γ", "conduction_bottom_at": "Γ", "least_direct_gap_eV": 3.21, "band_gap_with_spin_orbit_eV": null}, "ground_state": {"method": "r²SCAN+rVV10", "program": "dft", "energy_above_hull_meV_per_atom": 35, "band_gap_eV": 1.39, "band_gap_with_spin_orbit_eV": 1.43, "magnetic_order": "ferromagnetic", "kind_of_order_is_decided_in_this_method": false}, "notes_on_the_results": {"notes": ["Both edges belong to the majority spin.", "The conduction bands are as low at the zone-boundary point k = (0.5, 0, 0), to within 0.01 eV.", "HSE06 with spin–orbit coupling isn't set up here for magnets. The change that the coupling makes in r²SCAN+rVV10 would leave a gap of 3.25 eV, but what it does to this partly filled shell there needn't hold in HSE06.", "The remaining notes are on the crystal's structure and ground state.", "The ground state's moments on plutonium are the spins alone, without the orbital moments that spin–orbit coupling brings. The real moments on plutonium, and their order, may be quite different, or they may vanish.", "The magnetic order is undecided, since the lowest states are too close to rank with confidence."]}, "run_times": {"this_property": ["HSE06 single point with band energies, 2 runs (68 atoms, 12 k-points, bands at 7 k-points, spin-polarised): 27 to 29 min each on 32 vCPUs (AMD EPYC).", "PBEsol+U single point, 2 runs (68 atoms, 4 k-points, spin-polarised): 45 to 65 s each on 4 vCPUs (AMD EPYC).", "PBEsol+U search for the lowest filling of the orbitals (68 atoms, 4 k-points, spin-polarised, light settings): 4.1 min on 4 vCPUs (AMD EPYC).", "Together these used 30 vCPU-hours."]}}